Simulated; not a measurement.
{"guest": "F", "face": "CoSi(100)", "about": "F in place of Si, from the face inwards. That bears on whether it gathers at the face of a growing film of CoSi, or is buried in it. The face was cut from the crystal with a = 4.42 Å, with Co and Si outermost. In r²SCAN+rVV10 a thinner clean slab has a lower magnetic state, which isn't used.", "method": "Plane-wave PAW DFT in VASP 6.6.1, with its usual datasets at 450 eV. rev-vdW-DF2 made the structures, from the proposals of the learned potential PET-MAD. RPBE, BEEF-vdW and r²SCAN+rVV10 are single points on those, with all lengths scaled to each one's own lattice. The face is an ideal one, in a small cell with no other defect, and energies are electronic unless they say otherwise. The slab is Co40Si40, 9.7 Å thick with its lowest 24 atoms held, in a cell of 0.78 nm² by 23.3 Å. Its k-mesh is 3×3 for structures and 4×4 shifted for energies, which are extrapolated from a Gaussian smearing of 0.2 eV, and have a dipole correction. The slab's runs have no spin, and each state was tested for a magnet from one start in rev-vdW-DF2. Against rev-vdW-DF2's, lengths are +0.9% in RPBE, +0.3% in BEEF-vdW, -0.9% in r²SCAN+rVV10. The guest is counted from HF less ½ H2, in the gas, and the atom that it replaces from solid Si, which needn't be in equilibrium with this compound.", "search": "One Si atom was replaced in each of 4 of its planes. At each site, PET-MAD relaxed 32 starts up to 1.5 Å off the site, and DFT the lowest one or two that stayed within 2.4 Å of it and left the other atoms on theirs. Any structure in which whole planes of the film had slid was set aside, even if lower, since these values are for the unfaulted film. The guest may be lower between the atoms, on top of the face, or where a neighbour has filled the site, none of which is sought here, and nor is any barrier.", "known_errors": ["Our check against measurements, mostly quoted ones, had only lone atoms in pure metals, with no halogen and only two on a lattice site. It added the interstitials' zero-point energies. For the deepest H's energy against the enthalpy of solution in the bulk, in 14 cases (H), rev-vdW-DF2 was off by a mean 0.11 eV (24% of their mean size), and by 21% in the changes between them, which met our mark. The first figure is 42% in RPBE, 52% in BEEF-vdW and 23% in r²SCAN+rVV10. For the face's state against the deepest, beside the enthalpy of segregation, in 15 cases (C, S, Si and H), rev-vdW-DF2 was off by a mean 0.29 eV (23% of their mean size), and by 56% in the changes between them, which missed our mark. The first figure is 25% in RPBE, 25% in BEEF-vdW and 30% in r²SCAN+rVV10. Those on a lattice site were off by 0.70 eV (50%) and 0.75 eV (79%), against measurements that we had marked beforehand as weak.", "In random samples, the differences between a case's states and tops moved by a mean 0.01 eV (1% of their mean size) and at most 0.10 eV, in 174 cases, with two more k-points each way in rev-vdW-DF2. Lone atoms' formation energies then moved by a mean 0.01 eV (1% of their mean size) and at most 0.14 eV, in 171 cases. The Bader charges' grid wasn't tested.", "Our DFT code, a second code with its own datasets, differed on the energies between states and tops by a mean 0.02 eV (1% of their mean size) and at most 0.14 eV, in 122 cases, and in r²SCAN+rVV10 by a mean 0.02 eV (1% of their mean size) and at most 0.15 eV, in 122 cases. It didn't repeat the formation energies.", "On lattice sites, a larger slab moved those differences in rev-vdW-DF2 by a mean 0.11 eV (13% of their mean size) and at most 0.53 eV, in 18 cases, and the formation energies by a mean 0.09 eV (5% of their mean size) and at most 0.59 eV, in 20 cases.", "Between the atoms, a larger slab moved those differences in rev-vdW-DF2 by a mean 0.08 eV (4% of their mean size) and at most 0.37 eV, in 9 cases, and the formation energies by a mean 0.05 eV (4% of their mean size) and at most 0.20 eV, in 9 cases.", "With three times the starts, on the same potential, 1 of 119 states and 1 of 15 tops were new or over 0.05 eV lower."], "sites": [{"site_under_the_outermost_atoms_Å": 0.0, "the_guest_lies": "beside or over the vacancy, rather than in it", "formation_energy_eV": {"rev-vdW-DF2": 1.53, "RPBE": 1.68, "BEEF-vdW": 1.44, "r²SCAN+rVV10": 1.57, "range": "0.24 eV, 15% of their mean size", "signs": "agree"}, "energy_over_that_at_4.4_Å_eV": {"rev-vdW-DF2": -2.84, "RPBE": -3.05, "BEEF-vdW": -3.06, "r²SCAN+rVV10": -3.1, "range": "0.26 eV, 9% of their mean size", "signs": "agree"}, "in_rev-vdW-DF2": {"move_off_the_site_Å": 1.49, "height_over_the_clean_face's_outermost_atoms_Å": 0.88, "nearest_neighbours_Å": {"Co": [1.93, 2.01]}, "bader_charge_e": -0.65, "largest_move_of_a_film_atom_Å": 0.11, "it_and_its_neighbours_Å": "F 0.00 0.00 0.88; Co 0.26 1.68 -0.03; Co -1.06 -0.50 -0.76"}}, {"site_under_the_outermost_atoms_Å": 0.6, "the_guest_lies": "beside or over the vacancy, rather than in it", "formation_energy_eV": {"rev-vdW-DF2": 1.92, "RPBE": 2.09, "BEEF-vdW": 1.86, "r²SCAN+rVV10": 1.97, "range": "0.23 eV, 12% of their mean size", "signs": "agree"}, "energy_over_that_at_4.4_Å_eV": {"rev-vdW-DF2": -2.45, "RPBE": -2.64, "BEEF-vdW": -2.64, "r²SCAN+rVV10": -2.7, "range": "0.25 eV, 10% of their mean size", "signs": "agree"}, "in_rev-vdW-DF2": {"move_off_the_site_Å": 1.75, "height_over_the_clean_face's_outermost_atoms_Å": 0.72, "nearest_neighbours_Å": {"Co": [1.92, 2.11]}, "bader_charge_e": -0.69, "largest_move_of_a_film_atom_Å": 0.11, "it_and_its_neighbours_Å": "F 0.00 0.00 0.72; Co 1.56 -0.83 -0.02; Co 0.13 1.42 -0.83"}}, {"site_under_the_outermost_atoms_Å": 3.0, "the_guest_lies": "beside or over the vacancy, rather than in it", "formation_energy_eV": {"rev-vdW-DF2": 4.06, "RPBE": 4.46, "BEEF-vdW": 4.3, "r²SCAN+rVV10": 4.23, "range": "0.40 eV, 9% of their mean size", "signs": "agree"}, "energy_over_that_at_4.4_Å_eV": {"rev-vdW-DF2": -0.31, "RPBE": -0.27, "BEEF-vdW": -0.21, "r²SCAN+rVV10": -0.44, "range": "0.23 eV, 75% of their mean size", "signs": "agree"}, "in_rev-vdW-DF2": {"move_off_the_site_Å": 0.85, "height_over_the_clean_face's_outermost_atoms_Å": -2.36, "nearest_neighbours_Å": {"Co": [1.95, 2.0, 2.1]}, "bader_charge_e": -0.71, "largest_move_of_a_film_atom_Å": 0.66, "it_and_its_neighbours_Å": "F 0.00 0.00 -2.36; Co -1.87 0.50 -2.17; Co 0.37 1.32 -0.90; Co -0.49 -1.91 -3.09"}}, {"site_under_the_outermost_atoms_Å": 4.4, "the_guest_lies": "in the site", "formation_energy_eV": {"rev-vdW-DF2": 4.37, "RPBE": 4.72, "BEEF-vdW": 4.5, "r²SCAN+rVV10": 4.67, "range": "0.35 eV, 8% of their mean size", "signs": "agree"}, "in_rev-vdW-DF2": {"move_off_the_site_Å": 0.32, "height_over_the_clean_face's_outermost_atoms_Å": -4.43, "nearest_neighbours_Å": {"Co": [2.09, 2.16, 2.31, 2.41]}, "bader_charge_e": -0.71, "largest_move_of_a_film_atom_Å": 0.08, "it_and_its_neighbours_Å": "F 0.00 0.00 -4.43; Co -0.66 -1.99 -4.35; Co -1.99 0.27 -5.24; Co 0.29 -0.65 -6.63; Co 0.27 -0.63 -2.12"}}], "doubts": ["Some of these results are doubtful; see the notes after them."], "notes_on_the_results": {"doubts": ["The clean slab may be a magnet, as its test with spin gave no usable energy.", "The state at 0.6 Å isn't the lowest that was found. A structure with the guest over 2.4 Å from the site lies 0.60 eV lower, in rev-vdW-DF2 on the structures' mesh, and such structures weren't sought for themselves."]}, "run_times": ["rev-vdW-DF2 single points on a crystal at several volumes in VASP, 2 runs (2 to 8 atoms): 395 to 525 s each on 16 vCPUs (AMD EPYC).", "RPBE single points on a crystal at several volumes in VASP, 2 runs (2 to 8 atoms): 23 to 93 s each on 16 vCPUs (AMD EPYC).", "BEEF-vdW single points on a crystal at several volumes in VASP, 2 runs (2 to 8 atoms): 395 to 598 s each on 16 vCPUs (AMD EPYC).", "r²SCAN+rVV10 single points on a crystal at several volumes in VASP, 2 runs (2 to 8 atoms): 354 to 367 s each on 16 vCPUs (AMD EPYC).", "a search with the learned potential PET-MAD, 5 runs (80 atoms): 107 to 152 s each on 16 vCPUs (AMD EPYC).", "rev-vdW-DF2 relaxation of a slab in VASP, with the learned potential PET-MAD choosing the steps, 9 runs (80 atoms): 657 to 2,044 s each on 16 vCPUs (AMD EPYC, Intel Xeon).", "rev-vdW-DF2 single point on a slab in VASP, with Bader's charges by critic2, 5 runs (80 atoms): 751 to 1,016 s each on 16 vCPUs (AMD EPYC, Intel Xeon).", "RPBE, BEEF-vdW and r²SCAN+rVV10 single points on a slab in VASP, 5 runs (80 atoms): 2,099 to 4,335 s each on 16 vCPUs (AMD EPYC, Intel Xeon).", "rev-vdW-DF2 test for spin in VASP, 5 runs (80 atoms): 3,411 to 10,141 s each on 16 vCPUs (AMD EPYC, Intel Xeon).", "rev-vdW-DF2 relaxation of a molecule, and its single points in four functionals, in VASP, 2 runs (2 atoms): 132 to 278 s each on 16 vCPUs (AMD EPYC, Intel Xeon)."]}